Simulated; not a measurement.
{"property": "energy of a planar fault", "host": "CdS", "host_structure": "wurtzite", "fault": "I2 stacking fault on (0 0 0 1)", "condition": "+3% of normal strain", "series": ["The I2 stacking fault on (0 0 0 1) in wurtzite CdS, by normal strain"], "definition": "The energy is the excess over the perfect crystal, for each unit of the fault's area. The strain lies along the normal, with the plane's lattice held. Every functional's energy is at r²SCAN's constant normal stress, and counts the work done against that, which is most of the strain's effect, so their agreement on it says little.", "method": "r²SCAN, with plane waves and PAW, in a periodic cell of 28 atoms with no vacuum, and one fault in its 49 Å. The stacking defines the structure, so none was searched for. The atoms and the cell relaxed along the normal, keeping the threefold symmetry. The plane waves faded out smoothly about a cutoff of 390 eV, with Gaussian smearing of 0.01 eV, and energies are taken to zero width. It was relaxed on 7×7×1 (generalised) k-points, and its energy is on 11×11×1 (generalised). The DFT code's search for lower electronic states ran on each final structure, and included magnetic ones. HSE06, PBEsol and LDA repeated it as single points on r²SCAN's structures, at 300, 300 and 300 eV. The structures were scaled by 0.991 for PBEsol and 0.979 for LDA, which brings the pure host to that functional's own volume. HSE06 took the coarser mesh, and its energies add r²SCAN's change from that to the finer one. TASK gave band edges alone. There is no spin–orbit coupling, and no vibration or temperature. Neighbours are listed out to 3.10 Å, or to 1.22 times the nearest one's distance if that is more.", "known_errors": "Against measured intrinsic, I2 and single Shockley faults in 20 semiconductors, the median error was 10% (6 mJ/m²) in r²SCAN, 11% in HSE06, 18% in PBEsol and 29% in LDA. r²SCAN missed by a factor of 1.7 to 4.6 in ZnO, where it was low, and in GaN, InN, BeO, ZnS and ZnSe, where it was high. Other stackings' energies weren't checked. Cells half as long again moved 14 faults' energies by 1.2 mJ/m² (0.5%) on average, and at most by 9 (2.5%). The effect of strain or of carriers hasn't been checked against measurements.", "fault_energy_mJ_per_m2": {"r2SCAN": 9.7, "HSE06": 9.3, "PBEsol": 5.5, "LDA": 3.6}, "agreement": "The methods agree on the sign. They span 6.1, or 87% of their mean size.", "band_edges": {"about": "These are one-electron levels of the repeated cell, with no exciton. Each shift is from the perfect crystal's edge, aligned by the atoms' potentials midway between faults, and a narrowing over the gap means that the bands overlap. r²SCAN looked for the edges at the crystal's valleys and along lines of the plane's zone, and the other functionals took its best k-points, which are in the cell's first two reciprocal vectors. A share is a level's within 8 Å of a fault's middle, where 36% of the atoms lie. A level that the fault binds weakly or repels depends on the faults' spacing, and on the field that their steps of potential leave between them. A shift away from the gap comes from the repetition, and a lone fault has none. Against 12 measured falls of an exciton's energy at stacking faults, HSE06's narrowing had a median error of 23% (0.03 eV). It was within 15% for six of seven faults in 4H-SiC and 78% too large for the (4,1) fault, and 31 to 52% too small in GaN, ZnO and GaAs. Other boundaries' levels weren't checked. Cells half as long again moved five narrowings by 0.02 eV (14%) on average, and more than doubled 3C-SiC's, which is polar.", "HSE06": {"perfect_gap_eV": 2.052, "narrowing_eV": 0.015, "last_filled_level": {"shift_eV": 0.004, "share_near_a_fault": 0.38, "k_in_the_plane": [0.0, 0.0]}, "first_empty_level": {"shift_eV": -0.011, "share_near_a_fault": 0.39, "k_in_the_plane": [0.0, 0.0]}}, "r2SCAN": {"perfect_gap_eV": 1.503, "narrowing_eV": 0.015, "last_filled_level": {"shift_eV": 0.004, "share_near_a_fault": 0.37, "k_in_the_plane": [0.0, 0.0]}, "first_empty_level": {"shift_eV": -0.012, "share_near_a_fault": 0.4, "k_in_the_plane": [0.0, 0.0]}}, "TASK": {"perfect_gap_eV": 2.625, "narrowing_eV": 0.022, "last_filled_level": {"shift_eV": 0.006, "share_near_a_fault": 0.39, "k_in_the_plane": [0.0, 0.0]}, "first_empty_level": {"shift_eV": -0.016, "share_near_a_fault": 0.42, "k_in_the_plane": [0.0, 0.0]}}, "agreement_on_the_narrowing": "The methods agree on the sign. They span 0.007, or 40% of their mean size."}, "rise_in_an_electron's_potential_energy_across_the_fault_towards_the_cation_face_eV": {"r2SCAN": -0.058, "HSE06": -0.06, "PBEsol": -0.049, "LDA": -0.043}, "at_the_fault_r2SCAN": {"energy_for_each_cell_of_the_plane_meV": 9.1, "area_of_that_cell_ang2": 15.02, "on_the_coarser_mesh_mJ_per_m2": 9.8, "expansion_along_the_normal_ang": 0.01, "layers_by_cubic_or_hexagonal_stacking": "hhhhhhcchhhhhh", "nearest_inequivalent_atoms": [{"element": "S", "height_ang": -3.94, "stacking": "hexagonal", "neighbours_ang": "3 Cd at 2.567, 1 Cd at 2.584", "bader_charge_e": -0.94}, {"element": "Cd", "height_ang": -3.04, "stacking": "cubic", "neighbours_ang": "3 S at 2.567, 1 S at 2.585", "bader_charge_e": 0.95}, {"element": "S", "height_ang": -0.45, "stacking": "cubic", "neighbours_ang": "3 Cd at 2.568, 1 Cd at 2.585", "bader_charge_e": -0.94}, {"element": "Cd", "height_ang": 0.45, "stacking": "cubic", "neighbours_ang": "3 S at 2.568, 1 S at 2.585", "bader_charge_e": 0.94}, {"element": "S", "height_ang": 3.03, "stacking": "cubic", "neighbours_ang": "3 Cd at 2.568, 1 Cd at 2.585", "bader_charge_e": -0.95}, {"element": "Cd", "height_ang": 3.94, "stacking": "hexagonal", "neighbours_ang": "3 S at 2.568, 1 S at 2.584", "bader_charge_e": 0.94}]}, "perfect_crystal_r2SCAN": {"space_group": "P6_3mc (186)", "unstrained_cell_to_which_the_indices_refer": {"a_ang": 4.164, "b_ang": 4.164, "c_ang": 6.765, "alpha": 90.0, "beta": 90.0, "gamma": 120.0}, "bulk_modulus_at_fixed_shape_and_sites_GPa": 60, "unstrained_gap_eV": 1.64, "stress_xx_yy_zz_GPa_tension_positive": [1.2, 1.2, 2.7], "atoms": [{"element": "S", "neighbours_ang": "3 Cd at 2.567, 1 Cd at 2.584", "bader_charge_e": -0.95}, {"element": "Cd", "neighbours_ang": "3 S at 2.567, 1 S at 2.584", "bader_charge_e": 0.95}]}, "structure_r2SCAN": {"space_group": "R3m (160)", "cell_ang": [[4.164, 0.0, 0.0], [2.082, 3.606, 0.0], [-2.082, -1.202, 48.787]], "atoms_ang": ["Cd 0.000 0.000 -0.004", "S 0.000 0.000 2.580", "Cd 4.164 2.404 3.480", "S 4.164 2.404 6.064", "Cd 0.000 0.000 6.964", "S 0.000 0.000 9.548", "Cd 4.164 2.404 10.448", "S 4.164 2.404 13.032", "Cd 0.000 0.000 13.933", "S 0.000 0.000 16.516", "Cd 4.164 2.404 17.417", "S 4.164 2.404 20.001", "Cd 0.000 0.000 20.901", "S 0.000 0.000 23.485", "Cd 2.082 1.202 24.389", "S 2.082 1.202 26.973", "Cd 4.164 2.404 27.877", "S 4.164 2.404 30.461", "Cd 2.082 1.202 31.361", "S 2.082 1.202 33.945", "Cd 4.164 2.404 34.845", "S 4.164 2.404 37.429", "Cd 2.082 1.202 38.330", "S 2.082 1.202 40.913", "Cd 4.164 2.404 41.814", "S 4.164 2.404 44.398", "Cd 2.082 1.202 45.298", "S 2.082 1.202 47.882"]}, "run_times": ["r²SCAN relaxation of the perfect crystal, in the DFT code (4 atoms): 13 s on 8 vCPUs (AMD EPYC).", "r²SCAN relaxation of a fault, with single points of it and of the perfect crystal, in the DFT code (28 atoms): 143 s on 16 vCPUs (Intel Xeon 6975P-C).", "HSE06 single points on r²SCAN's structures, in the DFT code (28 atoms): 606 s on 16 vCPUs (AMD EPYC).", "PBEsol search for the perfect crystal's volume, in the DFT code (4 atoms): 5 s on 8 vCPUs (AMD EPYC).", "PBEsol single points on r²SCAN's structures, in the DFT code (28 atoms): 93 s on 16 vCPUs (AMD EPYC 9755).", "LDA search for the perfect crystal's volume, in the DFT code (4 atoms): 4 s on 8 vCPUs (AMD EPYC).", "LDA single points on r²SCAN's structures, in the DFT code (28 atoms): 47 s on 16 vCPUs (AMD EPYC 9755).", "TASK single points on r²SCAN's structures, in the DFT code (28 atoms): 167 s on 16 vCPUs (Intel Xeon 6975P-C)."]}